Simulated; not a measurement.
{"defect": "N in place of O", "place": "1.1 Å into the amorphous SiO₂ from interface 1, the metal face, (0001), of Al₀.₂₅Ga₀.₇₅N under SiO₂", "stack": "SiO₂ on the polar faces of Al₀.₂₅Ga₀.₇₅N", "series": ["N on the O site of amorphous SiO₂ in a stack of SiO₂ on the polar faces of Al₀.₂₅Ga₀.₇₅N, by its depth at interface 1, the metal face, (0001), of Al₀.₂₅Ga₀.₇₅N under SiO₂"], "model": "The clean cell has 266 atoms and is 11.5 × 11.5 Å in the plane. It repeats 12 Å of Al₀.₂₅Ga₀.₇₅N and 13 Å of amorphous SiO₂, with no vacuum. In the plane the Al₀.₂₅Ga₀.₇₅N has r²SCAN's lattice constant of GaN (a = 3.184 Å). About a quarter of each plane's cations are Al, at random, but its band edges are an ordered alloy's. The film is one small, fully bonded network of about 2.3 g/cm³, which stands in for the glass. Interface 1 has nine Ga–O and three Al–O bonds to the film. Interface 2 has seven N–Si and four N–Ga bonds to the film, with four Ga atoms in the film beside it. Both faces' bonding was chosen by counting electrons, to fill every bond and to offset the crystal's polarisation. The cell has one threefold Al atom and three threefold O atoms. The cell began with the bonds of a model of SiO₂ on the polar faces of GaN. That is one of 48 networks that were annealed by switching bonds under a model of springs, with six H atoms on chosen sorts of site. The learned potential PET-MAD relaxed the lowest, and r²SCAN chose among eight for a low energy, a clean gap, a small field in the channel and a usual density. The cell was aged until 47 anneals and pushes with PET-MAD proposed nothing that r²SCAN put 0.01 eV lower. r²SCAN then relaxed its atoms and its period. A real interface has many local structures, and this is only one.", "method": "Plane-wave PAW DFT in our DFT code, with waves that fade out about a cutoff of 510 eV and end at 561, the one k-point (¼, ¼, ¼) and 0.01 eV of Gaussian smearing. The meta-GGA r²SCAN and the screened hybrid HSE06 each relaxed all the atoms, at a fixed lattice. The learned potential PET-MAD, which knows no charge, relaxed 98 starts near this site and proposed 27 forms. Rough neutral single points, and then the relaxed states' orbitals, suggested which charges could be stable with the Fermi level between about -1.0 and 5.3 eV on HSE06's scale below. No charge past ±4 was tried, nor past ±2 in a cell that differs from the clean one only by an O atom or an added H. This case is an exception, as its search went on to +5. r²SCAN relaxed the likeliest forms, and some that were built by rule, with the charge +5, +4, +3, +2, +1, 0 or −1. In each charge that it held, it also relaxed any new form among the lowest two that another learned potential found from those forms and 32 or more distortions. That search had two rounds, whose starts and forms are counted together, repeats included. The second had more and other distortions, and handed up to twice as many forms to r²SCAN. There were also starts with the guest bonded to nearby O atoms, as nitrite, sulfite or selenite, and with any H of its own as a proton beside it. HSE06 relaxed the lowest of them and further starts, with the charge +5, +3, +2, +1, 0 or −1. Each charge's lowest state was then solved again, in every functional, with a free spin and a search for lower electronic states. A charge counts only if it stays at the defect. Its periodic images are removed by this study's own solution of Komsa and Pasquarello's model, with a Gaussian charge and a fitted dipole between layers of calculated permittivity, lined up at the far atoms. As a check, HSE06 relaxed each state again in a cell of twice the area, without that search. A layer's band edges are calculated apart, in the same functional on a k-mesh, and lined up by the potential at its inner atoms. They are the bulk material's, and lack a thin layer's confinement, though a monolayer's are those of the lone sheet. A crystal's have r²SCAN's shift from spin–orbit coupling, which nothing else has, and a glass's lie in the tails of its bands. No energy has vibrations or temperature.", "known_errors": "Against 10 measured levels of dangling bonds at Si and SiC under SiO₂, HSE06 was 0.58 eV off on average (28% of the gap). That failed our check, as it did no better between like cases than predicting no change. On Si its +1/0 levels were on average 0.31 eV too low (28%), and its 0/−1 levels 0.13 eV too high (12%). On SiC those of a C adatom over a second-layer C, which may not be the measured centre, were 2.01 eV too high (62%). On the hollow site, which was tried afterwards, its +1/0 level was 0.43 eV too low (13%), and its 0/−1 level 0.92 eV too high (28%). Against 46 measured levels of main-group defects in bulk crystals, placed in the middle of such stacks' channels, HSE06 gave a value for 43, and was 0.13 eV off on average (7% of the gap). That missed our marks, but beat predicting no change between like cases. Against 24 measured levels of transition metals placed likewise, HSE06 was 0.18 eV off on average (13% of the gap). That passed our check. Against 9 measured levels in insulators, which are less surely assigned, HSE06 gave a value for 7, and was 0.54 eV off on average (8% of the insulator's calculated gap), mostly too low. That missed our marks, but beat predicting no change between like cases. Against 36 measured valence offsets at insulators, HSE06 was 0.73 eV off on average (36% of their size), mostly too low. That missed our marks, but beat predicting no change between like cases. HSE06's isotropic hyperfine couplings were a median of 22% from 9 measured ones. That missed our marks, but beat predicting no change between like cases. This stack's HSE06 barrier for holes from Al₀.₂₅Ga₀.₇₅N into amorphous SiO₂, at its (0001) face, is 2.27 eV (70%) under one laboratory's measurement. A 4×4 k-mesh moved r²SCAN's formation energies of seven defects by up to 0.03 eV (about 1%) in a stack on Si that is 12 Å wide, and a Si vacancy's by 0.18 eV (about 5%) in one of 11 Å. The search for forms had one round unless the method says two, and it can miss a lower one, above all in a glass. After one round, a harder search put some charge over 0.1 eV lower in r²SCAN in 18 of 70 random defects, by 0.55 eV on average (19% of those formation energies) and up to 1.3. After two, a third round did so in 8 of 50 others, by 0.47 eV on average (23% of those formation energies) and up to 1.0. A state with fewer than two unpaired electrons had our DFT code's light search for lower electronic states, and its standard one lowered none of 180 such states. In 139 defects, VASP's r²SCAN levels on the same structures differed by 0.02 eV on average (0.8% of the first layer's HSE06 gap).", "notes": ["The starts as nitrite, in charge +5, lay too high to count or didn't keep that charge at the defect, in HSE06 too.", "The defect may have further levels in its own layer's wider gap, since a charge whose orbital lies in the bands of Al₀.₂₅Ga₀.₇₅N can't be kept on it here.", "At a level outside the gap of Al₀.₂₅Ga₀.₇₅N, one of the two charges would in time give its carrier to those bands. It stays at the defect here, since this thin cell's gap is wider or its own atoms hold it."], "conventions": "Edges, levels and orbitals count from each functional's own valence edge of Al₀.₂₅Ga₀.₇₅N, where that layer comes nearest to the defect. A formation energy has the Fermi level there, and exchanges atoms with N₂ molecules and O₂ molecules. Atoms keep their numbers in the clean stack. The near atoms' places count from the defect's centre, with z across the layers. Each is at its periodic image nearest that, so a bond may cross the cell's edge. An IAO charge is an atom's charge in our DFT code's intrinsic atomic orbitals. A distortion includes any shift of whole layers against each other, which so small a cell can exaggerate.", "the_site_in_the_clean_stack_in_HSE06": {"atoms": [{"atom": "O238", "bonds_angstrom": ["Si 1.604", "Al 1.732"], "bond_angles_degrees": [128.5], "iao_charge": -0.93}]}, "band_edges_eV": {"HSE06": {"Al₀.₂₅Ga₀.₇₅N": {"valence": 0.0, "conduction": 3.72}, "amorphous SiO₂": {"valence": -1.0, "conduction": 6.48}}, "HISS": {"Al₀.₂₅Ga₀.₇₅N": {"valence": 0.0, "conduction": 4.6}, "amorphous SiO₂": {"valence": -1.26, "conduction": 7.28}}, "TASK": {"Al₀.₂₅Ga₀.₇₅N": {"valence": 0.0, "conduction": 3.68}, "amorphous SiO₂": {"valence": -0.9, "conduction": 7.6}}, "r²SCAN": {"Al₀.₂₅Ga₀.₇₅N": {"valence": 0.0, "conduction": 2.9}, "amorphous SiO₂": {"valence": -0.74, "conduction": 5.62}}, "G₀W₀ from HSE06, in the bulk crystal, on HSE06's scale, with no like correction to the defect's levels": {"known_error": "G₀W₀'s edges aren't shown to be better than the hybrids'. It has no vertex terms or vibrations, its gap of Si is 1.41 eV, or 26% over the 1.12 measured at room temperature, and a start from r²SCAN made seven crystals' gaps 6 to 15% narrower.", "Al₀.₂₅Ga₀.₇₅N": {"valence": -0.83, "conduction": 3.65}}}, "lowest held charges as the Fermi level rises through the gap of Al₀.₂₅Ga₀.₇₅N": {"HSE06": ["+2", "+1", "0", "−1"], "HISS": ["+3", "+2", "+1", "0", "−1"], "TASK": ["+2", "+1", "0", "−1"], "r²SCAN": ["+2", "+1", "0", "−1"]}, "charge_transition_levels": [{"charges": "+3/+2", "eV": {"HSE06": -0.18, "HISS": 0.05, "TASK": -0.7, "r²SCAN": -0.56}, "against Al₀.₂₅Ga₀.₇₅N": {"under the valence edge": ["HSE06", "TASK", "r²SCAN"], "in the gap": ["HISS"]}, "in_HSE06": {"both_charges_can_be_the_lowest": true, "mass_weighted_distortion_angstrom_root_u": 8.0, "note": "The two charges differ in their bonds, so the distortion and any relaxation energy include that rebonding, which may have a barrier.", "from the edges of Al₀.₂₅Ga₀.₇₅N, eV": {"over_valence": -0.18, "under_conduction": 3.9}, "from the edges of amorphous SiO₂, eV": {"over_valence": 0.81, "under_conduction": 6.66}, "at the fixed atoms of charge +3": {"vertical_level_eV": 1.41, "relaxation_energy_eV": 1.59}, "eV in a cell of twice the area": -0.25}}, {"charges": "+2/+1", "eV": {"HSE06": 0.63, "HISS": 1.07, "TASK": 0.18, "r²SCAN": 0.08}, "against Al₀.₂₅Ga₀.₇₅N": {"in the gap": ["HSE06", "HISS", "TASK", "r²SCAN"]}, "in_HSE06": {"both_charges_can_be_the_lowest": true, "mass_weighted_distortion_angstrom_root_u": 5.3, "that without the shift of the whole Al₀.₂₅Ga₀.₇₅N against the rest": 4.6, "note": "The two charges differ in their bonds, so the distortion and any relaxation energy include that rebonding, which may have a barrier.", "from the edges of Al₀.₂₅Ga₀.₇₅N, eV": {"over_valence": 0.63, "under_conduction": 3.09}, "from the edges of amorphous SiO₂, eV": {"over_valence": 1.62, "under_conduction": 5.85}, "at the fixed atoms of charge +2": {"vertical_level_eV": 2.27, "relaxation_energy_eV": 1.64}, "eV in a cell of twice the area": 0.57}}, {"charges": "+1/0", "eV": {"HSE06": 1.67, "HISS": 1.92, "TASK": 0.57, "r²SCAN": 0.89}, "against Al₀.₂₅Ga₀.₇₅N": {"in the gap": ["HSE06", "HISS", "TASK", "r²SCAN"]}, "in_HSE06": {"both_charges_can_be_the_lowest": true, "mass_weighted_distortion_angstrom_root_u": 9.2, "note": "The two charges differ in their bonds, so the distortion and any relaxation energy include that rebonding, which may have a barrier.", "from the edges of Al₀.₂₅Ga₀.₇₅N, eV": {"over_valence": 1.67, "under_conduction": 2.05}, "from the edges of amorphous SiO₂, eV": {"over_valence": 2.67, "under_conduction": 4.81}, "at the fixed atoms of charge 0": {"vertical_level_eV": -0.04, "relaxation_energy_eV": 1.71}, "eV in a cell of twice the area": 1.66}}, {"charges": "0/−1", "eV": {"HSE06": 2.64, "HISS": 3.2, "TASK": 2.27, "r²SCAN": 2.13}, "against Al₀.₂₅Ga₀.₇₅N": {"in the gap": ["HSE06", "HISS", "TASK", "r²SCAN"]}, "in_HSE06": {"both_charges_can_be_the_lowest": true, "that without the shift of the whole Al₀.₂₅Ga₀.₇₅N against the rest": 8.9, "note": "The two charges differ in their bonds, so the distortion and any relaxation energy include that rebonding, which may have a barrier.", "from the edges of Al₀.₂₅Ga₀.₇₅N, eV": {"over_valence": 2.64, "under_conduction": 1.08}, "from the edges of amorphous SiO₂, eV": {"over_valence": 3.63, "under_conduction": 3.84}, "at the fixed atoms of charge 0": {"vertical_level_eV": 4.03, "relaxation_energy_eV": 1.39}, "at the fixed atoms of charge −1": {"vertical_level_eV": 1.25, "relaxation_energy_eV": 1.39}, "eV in a cell of twice the area": 2.62}}], "U = E(q+1) + E(q−1) − 2E(q), in eV, by q": {"+2": {"HSE06": 0.81, "HISS": 1.02, "TASK": 0.88, "r²SCAN": 0.64}, "+1": {"HSE06": 1.04, "HISS": 0.85, "TASK": 0.39, "r²SCAN": 0.81}, "0": {"HSE06": 0.97, "HISS": 1.27, "TASK": 1.7, "r²SCAN": 1.24}}, "charge_states": [{"charge": "+3", "formation_energy_eV": {"HSE06": 3.34, "HISS": 2.52, "r²SCAN": 4.96}, "in_HSE06": {"net_spin_moment_mu_B": 0, "atoms": [{"atom": "N267", "bonds_angstrom": {"O261": 1.207, "Si185": 1.949, "Al145": 2.12}, "bond_angles_degrees": [110.6, 110.8, 129.4], "iao_charge": -0.1}, {"atom": "Ga139", "bonds_angstrom": {"N127": 1.885, "N132": 1.904, "N134": 1.905}, "bond_angles_degrees": [113.7, 116.3, 119.7], "iao_charge": 0.95, "iao_charge_in_the_clean_stack": 0.94}, {"atom": "O261", "bonds_angstrom": {"N267": 1.207}, "iao_charge": -0.13, "iao_charge_in_the_clean_stack": -0.89}, {"atom": "Ga150", "bonds_angstrom": {"N135": 1.868, "N129": 1.886, "N134": 1.894}, "bond_angles_degrees": [115.1, 119.2, 122.3], "iao_charge": 0.93, "iao_charge_in_the_clean_stack": 0.94}, {"atom": "O243", "bonds_angstrom": {"Si185": 1.628, "Si204": 1.657}, "bond_angles_degrees": [155.0], "iao_charge": -0.9, "iao_charge_in_the_clean_stack": -0.83}, {"atom": "Si204", "bonds_angstrom": {"O241": 1.572, "O265": 1.592, "O243": 1.657, "O254": 1.782}, "bond_angles_degrees": [101.9, 102.2, 110.0, 112.9, 113.2, 115.1], "iao_charge": 1.8, "iao_charge_in_the_clean_stack": 1.77}], "new_bonds_angstrom": {"Al145–N267": 2.12, "Si185–N267": 1.95, "Si204–O254": 1.78, "O261–N267": 1.21}, "broken_bonds_angstrom": {"Ga139–O261": 2.43, "Ga150–O243": 3.33, "Si204–O261": 2.99}, "largest_move_of_a_host_atom_angstrom": {"within 5 Å": 1.3, "beyond": 0.54}, "localised_orbitals": [{"eV": 0.74, "spin": "down", "filling": 0.0, "share_on_the_near_atoms": 0.96, "largest_shares": {"N267": 0.47, "O261": 0.34}}, {"eV": 0.82, "spin": "up", "filling": 0.0, "share_on_the_near_atoms": 0.97, "largest_shares": {"N267": 0.47, "O261": 0.38}}], "included_correction_for_periodic_images_eV": 1.29, "near_atoms_angstrom": {"N267": [-0.15, -0.7, -0.07], "O261": [-1.15, -1.37, 0.05], "Al145": [-0.13, 0.27, -1.95], "Si185": [1.32, -1.48, 0.94], "O242": [1.08, 1.69, 1.6], "O153": [2.47, -1.35, -0.16], "N129": [1.17, -0.97, -2.45], "O228": [1.65, -0.71, 2.28], "N127": [-1.88, -0.18, -2.41], "O247": [-0.43, 3.08, 0.01], "N130": [0.33, 1.99, -2.41], "O243": [0.62, -2.94, 1.15], "Si201": [0.98, 3.08, 0.77], "O225": [-2.75, 1.37, 1.39], "Si189": [2.02, 0.87, 2.61], "Ga150": [0.81, -2.8, -2.17], "Ga139": [-2.35, -1.95, -1.98], "N134": [-1.02, -3.28, -2.32], "Si204": [-0.65, -3.96, 1.46], "O265": [-1.86, -3.25, 2.21], "O241": [-1.05, -4.83, 0.22], "N135": [2.19, -4.04, -2.33], "N132": [-4.13, -2.56, -2.27], "O254": [0.03, -5.0, 2.74]}}, "change of HSE06's formation energy in a cell of twice the area, eV": 0.14, "higher_forms_without_the_electronic_search": {"HSE06": [{"eV_higher": 0.06, "net_spin_moment_mu_B": 2, "new_bonds_angstrom": {"Al145–N267": 2.1, "Si185–N267": 1.88, "Si204–O254": 1.78, "O261–N267": 1.22}, "broken_bonds_angstrom": {"Ga139–O261": 3.44, "Ga150–O243": 3.18, "Si204–O261": 3.68}}], "r²SCAN": [{"eV_higher": 0.83, "net_spin_moment_mu_B": 0, "new_bonds_angstrom": {"N100–Al145": 2.07, "N129–N267": 1.27, "Al136–H156": 1.71, "Al136–N267": 1.96, "Ga142–O153": 1.91, "Si185–N267": 1.89}, "broken_bonds_angstrom": {"Ga114–N129": 3.28, "N129–Al136": 2.74, "Al136–O153": 3.15}}]}}, {"charge": "+2", "formation_energy_eV": {"HSE06": 3.15, "HISS": 2.57, "r²SCAN": 4.4}, "in_HSE06": {"net_spin_moment_mu_B": 1, "atoms": [{"atom": "N267", "bonds_angstrom": {"O261": 1.354, "Si185": 1.878, "Al145": 2.047}, "bond_angles_degrees": [111.1, 111.7, 126.0], "iao_charge": -0.3}, {"atom": "Ga150", "bonds_angstrom": {"N135": 1.873, "N129": 1.881, "N134": 1.89}, "bond_angles_degrees": [115.2, 119.3, 121.5], "iao_charge": 0.93, "iao_charge_in_the_clean_stack": 0.94}, {"atom": "O243", "bonds_angstrom": {"Si204": 1.629, "Si185": 1.641}, "bond_angles_degrees": [123.2], "iao_charge": -0.88, "iao_charge_in_the_clean_stack": -0.83}], "new_bonds_angstrom": {"Al145–N267": 2.05, "Si185–N267": 1.88, "O261–N267": 1.35}, "broken_bonds_angstrom": {"Ga150–O243": 3.33}, "largest_move_of_a_host_atom_angstrom": {"within 5 Å": 1.11, "beyond": 0.27}, "hirshfeld_spins": {"N267": 0.62, "O261": 0.23}, "hyperfine_couplings_MHz": [{"atom": "O261", "isotope": "O-17", "isotropic": -35.8, "principal_values": [-122.3, 6.1, 8.9]}, {"atom": "N267", "isotope": "N-14", "isotropic": 40.3, "principal_values": [1.5, 3.4, 116.0]}, {"atom": "Si185", "isotope": "Si-29", "isotropic": 21.5, "principal_values": [19.5, 21.9, 23.2]}, {"atom": "Al145", "isotope": "Al-27", "isotropic": -19.7, "principal_values": [-21.3, -20.3, -17.3]}], "localised_orbitals": [{"eV": 1.66, "spin": "down", "filling": 0.0, "share_on_the_near_atoms": 0.96, "largest_shares": {"N267": 0.58, "O261": 0.21}}], "included_correction_for_periodic_images_eV": 0.55, "near_atoms_angstrom": {"N267": [-0.19, -0.76, -0.09], "Al145": [-0.14, 0.22, -1.88], "O261": [-1.2, -1.65, -0.03], "Si185": [1.31, -1.36, 0.88], "O242": [1.02, 1.7, 1.6], "O153": [2.5, -1.21, -0.17], "O228": [1.66, -0.66, 2.25], "N129": [1.19, -0.95, -2.5], "N127": [-1.89, -0.18, -2.41], "N130": [0.31, 1.97, -2.38], "O243": [0.66, -2.85, 1.11], "O247": [-0.41, 3.21, 0.02], "O225": [-2.71, 1.41, 1.41], "Si201": [0.99, 3.12, 0.8], "Si189": [1.99, 0.91, 2.62], "Si204": [-0.93, -3.17, 0.95], "Ga150": [0.8, -2.77, -2.21], "N134": [-1.01, -3.26, -2.46], "N135": [2.18, -4.03, -2.34]}}, "change of HSE06's formation energy in a cell of twice the area, eV": 0.07, "higher_forms_without_the_electronic_search": {"HSE06": [{"eV_higher": 0.05, "net_spin_moment_mu_B": 1, "new_bonds_angstrom": {"Al145–N267": 2.0, "Si185–N267": 1.83, "Si204–O254": 1.81, "O261–N267": 1.32}, "broken_bonds_angstrom": {"Ga150–O243": 3.31, "Si204–O261": 2.86}}], "r²SCAN": [{"eV_higher": 0.39, "net_spin_moment_mu_B": 1, "new_bonds_angstrom": {"N129–N267": 1.45, "Al145–N267": 1.84, "Si185–N267": 1.81}, "broken_bonds_angstrom": {"Ga114–N129": 2.77}}, {"eV_higher": 0.66, "net_spin_moment_mu_B": 1, "new_bonds_angstrom": {"Al145–N267": 2.2, "Si185–N267": 1.85, "O242–N267": 1.39}, "broken_bonds_angstrom": {"Ga150–O243": 2.72}}, {"eV_higher": 1.11, "net_spin_moment_mu_B": 1, "new_bonds_angstrom": {"N129–N267": 1.42, "Al136–N267": 1.84, "Ga142–O153": 1.91, "Si185–N267": 1.8}, "broken_bonds_angstrom": {"Ga114–N129": 2.99, "Al136–O153": 3.25}}]}}, {"charge": "+1", "formation_energy_eV": {"HSE06": 3.78, "HISS": 3.65, "r²SCAN": 4.48}, "in_HSE06": {"net_spin_moment_mu_B": 0, "atoms": [{"atom": "N267", "bonds_angstrom": {"O261": 1.468, "Si185": 1.787, "Al145": 2.001, "Ga150": 2.218}, "bond_angles_degrees": [85.8, 93.9, 105.5, 111.7, 117.5, 129.0], "iao_charge": -0.58}, {"atom": "Ga150", "bonds_angstrom": {"N129": 1.906, "N134": 1.932, "N135": 1.953, "N267": 2.218}, "bond_angles_degrees": [77.1, 93.4, 110.7, 111.5, 117.4, 144.4], "iao_charge": 0.9, "iao_charge_in_the_clean_stack": 0.94}, {"atom": "O243", "bonds_angstrom": {"Si204": 1.637, "Si185": 1.654}, "bond_angles_degrees": [119.7], "iao_charge": -0.89, "iao_charge_in_the_clean_stack": -0.83}], "new_bonds_angstrom": {"Al145–N267": 2.0, "Ga150–N267": 2.22, "Si185–N267": 1.79, "O261–N267": 1.47}, "broken_bonds_angstrom": {"Ga150–O243": 3.17}, "largest_move_of_a_host_atom_angstrom": {"within 5 Å": 0.97, "beyond": 0.28}, "included_correction_for_periodic_images_eV": 0.16, "near_atoms_angstrom": {"N267": [-0.04, -1.18, -0.42], "Al145": [-0.09, 0.16, -1.89], "Si185": [1.27, -1.51, 0.76], "O261": [-1.31, -1.77, 0.01], "O242": [0.99, 1.71, 1.59], "O228": [1.61, -0.7, 2.09], "O153": [2.54, -1.39, -0.24], "N129": [1.3, -0.88, -2.61], "N127": [-1.87, -0.19, -2.4], "N130": [0.32, 1.96, -2.36], "O243": [0.6, -2.96, 1.21], "O247": [-0.42, 3.24, 0.01], "Si189": [1.96, 0.84, 2.53], "Ga150": [0.77, -2.58, -1.94], "O225": [-2.73, 1.37, 1.38], "Si201": [0.98, 3.13, 0.8], "Si204": [-1.0, -3.23, 0.95], "N134": [-0.98, -3.23, -2.43], "N135": [2.14, -3.94, -2.28]}}, "change of HSE06's formation energy in a cell of twice the area, eV": 0.01, "higher_forms_without_the_electronic_search": {"HSE06": [{"eV_higher": 0.24, "net_spin_moment_mu_B": 0, "new_bonds_angstrom": {"N129–N267": 1.62, "Al136–N267": 2.1, "Al145–N267": 1.82, "Si185–N267": 1.77}}], "r²SCAN": [{"eV_higher": 0.18, "net_spin_moment_mu_B": 0, "new_bonds_angstrom": {"N129–N267": 1.67, "Al136–N267": 2.11, "Ga142–O153": 2.3, "Al145–N267": 1.83, "Si185–N267": 1.78}}, {"eV_higher": 0.26, "net_spin_moment_mu_B": 2, "new_bonds_angstrom": {"Al145–N267": 1.93, "Si185–N267": 1.8}, "broken_bonds_angstrom": {"Ga150–O243": 2.87}}, {"eV_higher": 0.46, "net_spin_moment_mu_B": 0, "new_bonds_angstrom": {"Al145–N267": 1.94, "Si185–N267": 1.76, "O242–N267": 1.55}}, {"eV_higher": 0.65, "net_spin_moment_mu_B": 0, "new_bonds_angstrom": {"N129–N267": 1.69, "Al145–N267": 1.83, "Ga150–N267": 2.05, "Si185–N267": 1.81}, "broken_bonds_angstrom": {"Ga150–O243": 2.85}}]}}, {"charge": "0", "formation_energy_eV": {"HSE06": 5.45, "HISS": 5.57, "r²SCAN": 5.38}, "in_HSE06": {"net_spin_moment_mu_B": 1, "atoms": [{"atom": "N267", "bonds_angstrom": {"Si185": 1.705, "Al145": 1.836}, "bond_angles_degrees": [120.9], "iao_charge": -0.79}], "new_bonds_angstrom": {"Al145–N267": 1.84, "Si185–N267": 1.7}, "largest_move_of_a_host_atom_angstrom": {"within 5 Å": 0.15, "beyond": 0.05}, "hirshfeld_spins": {"N267": 0.75}, "hyperfine_couplings_MHz": [{"atom": "N267", "isotope": "N-14", "isotropic": 25.7, "principal_values": [-13.7, -12.9, 103.6]}, {"atom": "Si185", "isotope": "Si-29", "isotropic": 37.5, "principal_values": [34.6, 38.2, 39.7]}, {"atom": "Al145", "isotope": "Al-27", "isotropic": -32.0, "principal_values": [-34.7, -33.7, -27.7]}, {"atom": "O243", "isotope": "O-17", "isotropic": -11.1, "principal_values": [-27.1, -3.2, -3.0]}], "localised_orbitals": [{"eV": 0.14, "spin": "up", "filling": 1.0, "share_on_the_near_atoms": 0.91, "largest_shares": {"N267": 0.63}}, {"eV": 0.57, "spin": "down", "filling": 1.0, "share_on_the_near_atoms": 0.94, "largest_shares": {"N267": 0.69}}, {"eV": 3.58, "spin": "down", "filling": 0.0, "share_on_the_near_atoms": 0.95, "largest_shares": {"N267": 0.68}}], "included_correction_for_periodic_images_eV": 0.0, "near_atoms_angstrom": {"N267": [0.0, 0.0, 0.0], "Si185": [1.2, -1.03, 0.65], "Al145": [-0.12, 0.29, -1.81], "O243": [0.42, -2.53, 0.35], "O242": [1.07, 1.8, 1.76], "O228": [1.6, -0.69, 2.18], "O153": [2.6, -1.12, -0.17], "N129": [1.18, -0.97, -2.47], "N127": [-1.87, -0.18, -2.41], "O261": [-2.19, -2.2, -0.08], "N130": [0.32, 2.02, -2.43], "O247": [-0.39, 3.19, 0.02], "Ga150": [0.75, -2.73, -1.81], "O225": [-2.74, 1.35, 1.44], "Si201": [1.0, 3.12, 0.82], "Si189": [1.99, 0.83, 2.65], "Si204": [-1.17, -3.17, 0.67]}}, "change of HSE06's formation energy in a cell of twice the area, eV": 0.0}, {"charge": "−1", "formation_energy_eV": {"HSE06": 8.09, "HISS": 8.76, "r²SCAN": 7.51}, "in_HSE06": {"net_spin_moment_mu_B": 0, "atoms": [{"atom": "N267", "bonds_angstrom": {"Si185": 1.659, "Al145": 1.827, "Al136": 2.015}, "bond_angles_degrees": [88.0, 91.0, 127.2], "iao_charge": -1.17}, {"atom": "Ga137", "bonds_angstrom": {"N124": 1.879, "N121": 1.901, "N132": 1.907}, "bond_angles_degrees": [112.5, 113.5, 120.1], "iao_charge": 0.97, "iao_charge_in_the_clean_stack": 0.98}, {"atom": "O151", "bonds_angstrom": {"Si191": 1.611, "Ga140": 1.88}, "bond_angles_degrees": [134.3], "iao_charge": -0.86, "iao_charge_in_the_clean_stack": -0.82}, {"atom": "Ga142", "bonds_angstrom": {"N121": 1.914, "N135": 1.929, "N126": 2.053, "O153": 2.202}, "bond_angles_degrees": [76.8, 94.4, 101.8, 109.3, 116.5, 157.1], "iao_charge": 1.0, "iao_charge_in_the_clean_stack": 0.99}, {"atom": "O154", "bonds_angstrom": {"Si178": 1.63, "Al144": 1.808}, "bond_angles_degrees": [137.5], "iao_charge": -0.92, "iao_charge_in_the_clean_stack": -0.86}], "new_bonds_angstrom": {"Al136–N267": 2.02, "Ga142–O153": 2.2, "Al145–N267": 1.83, "Si185–N267": 1.66}, "broken_bonds_angstrom": {"Ga137–O151": 2.64, "Ga142–O154": 2.7}, "largest_move_of_a_host_atom_angstrom": {"within 5 Å": 0.82, "beyond": 0.41}, "localised_orbitals": [{"eV": 0.5, "spin": "both", "filling": 1.0, "share_on_the_near_atoms": 0.79, "largest_shares": {"N267": 0.43, "N122": 0.07}}, {"eV": 1.75, "spin": "both", "filling": 1.0, "share_on_the_near_atoms": 0.92, "largest_shares": {"N267": 0.6, "N129": 0.13}}], "included_correction_for_periodic_images_eV": 0.12, "near_atoms_angstrom": {"N267": [1.23, 0.12, -0.43], "Al145": [0.06, 0.26, -1.82], "Si185": [1.53, -1.23, 0.49], "O243": [0.4, -2.5, 0.3], "O242": [1.14, 1.82, 1.87], "O228": [1.84, -0.81, 2.03], "N127": [-1.81, -0.17, -2.35], "O261": [-2.18, -2.16, -0.06], "N129": [1.14, -1.07, -2.66], "O247": [-0.37, 3.08, 0.03], "Al136": [2.69, -0.51, -1.68], "N130": [0.3, 2.03, -2.47], "O225": [-2.61, 1.36, 1.52], "Si201": [1.03, 3.06, 0.83], "Si189": [2.1, 0.73, 2.55], "Si204": [-1.15, -3.14, 0.65], "O153": [2.81, -1.91, -0.36], "Ga150": [0.67, -2.75, -1.92], "Ga140": [-3.28, 0.99, -1.76], "O151": [-3.88, 0.01, -0.26], "Si191": [-3.76, 0.21, 1.33], "N135": [2.02, -4.02, -2.38], "N121": [4.25, -1.63, -2.47], "Ga142": [3.72, -3.33, -1.77], "N132": [-4.19, -2.53, -2.35], "N124": [-5.03, 0.64, -2.56], "Ga137": [-5.45, -1.12, -2.05], "Al144": [-4.8, -4.22, -1.66], "O154": [5.75, -4.0, -0.12], "Si178": [-5.51, -4.31, 1.46], "N126": [5.02, -4.77, -2.43]}}, "change of HSE06's formation energy in a cell of twice the area, eV": -0.01, "higher_forms_without_the_electronic_search": {"HSE06": [{"eV_higher": 0.27, "net_spin_moment_mu_B": 0, "new_bonds_angstrom": {"Al145–N267": 1.73, "Si185–N267": 1.62}}], "r²SCAN": [{"eV_higher": 0.2, "net_spin_moment_mu_B": 0, "new_bonds_angstrom": {"Al145–N267": 1.74, "Si185–N267": 1.62}}, {"eV_higher": 0.24, "net_spin_moment_mu_B": 0, "new_bonds_angstrom": {"Al145–N267": 1.79, "Ga150–N267": 2.26, "Si185–N267": 1.65}, "broken_bonds_angstrom": {"Ga150–O243": 2.92}}]}}], "to_add_to_HSE06's_formation_energies_eV": {"with O from amorphous SiO₂ that is in equilibrium with the element Si": -4.29}, "charges_tried_and_not_held": {"HSE06": {"+5": "the charge or a change of bonds went elsewhere in the stack"}, "r²SCAN": {"+5": "a hole lay in the stack's own filled states, wholly or in part", "+4": "a hole lay in the stack's own filled states, wholly or in part"}}, "agreement_of_the_functionals": {"formation_energies_of_one_sign": "5 of 5"}, "run_times": ["r²SCAN relaxation in our DFT code (266 atoms): 43 s on 16 vCPUs (AMD EPYC).", "search of the defect's forms with the learned potential PET-MAD, 2 runs (266 atoms): 479 to 696 s each on 16 vCPUs (AMD EPYC).", "r²SCAN single point with a search for lower states in our DFT code (266 atoms): 146 s on 16 vCPUs (AMD EPYC).", "r²SCAN rough single points on the proposed forms in our DFT code, 8 runs (266 atoms): 75 to 349 s each on 16 vCPUs (AMD EPYC, AMD EPYC 9755, Intel Xeon, Intel Xeon 6975P-C).", "r²SCAN relaxation in our DFT code, 43 runs (266 atoms): 12 to 41 s each on one H100.", "relaxations with a learned potential, and not DFT, 9 runs (266 atoms): 8 to 17 s each on one shared H100.", "r²SCAN single point with a search for lower states in our DFT code, 7 runs (266 atoms): 13 to 44 s each on one H100.", "HSE06 relaxation in our DFT code, 17 runs (266 to 532 atoms): 18 to 89 s each on one H100.", "HSE06 single point with a search for lower states in our DFT code (266 atoms): 35 s on one H200.", "HSE06 single point with a search for lower states in our DFT code, 10 runs (266 atoms): 37 to 102 s each on one H100.", "HISS single point with a search for lower states in our DFT code, 6 runs (266 atoms): 53 to 114 s each on one H100.", "TASK single point with a search for lower states in our DFT code, 5 runs (266 atoms): 13 to 25 s each on one H100.", "TASK single point with a search for lower states in our DFT code (266 atoms): 122 s on 16 vCPUs (AMD EPYC).", "HSE06 relaxation in our DFT code (532 atoms): 41 s on one H200."]}